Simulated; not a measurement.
{"formula": "Cs2TeI6", "space_group": "Fm-3m", "property": "relaxed structure and ground state", "method": {"name": "r²SCAN0", "program": "dft", "in_general": "The crystal is relaxed with density functional theory in a plane-wave PAW code, using r²SCAN0, a hybrid of r²SCAN with a quarter of exact exchange, with spin. DFT starts from a learned potential's guess (PET-MAD or PET-OMat) where that lies near the starting structure, and from the starting structure too where the guess goes far. A few collinear magnetic orders are tried wherever a moment survives, and the relaxation keeps the starting symmetry unless such an order lowers it. All this is at 0 K, for perfectly ordered crystals, without zero-point energy, spin–orbit coupling, a Hubbard U or long-range dispersion forces. Here r²SCAN relaxes each crystal first and searches its magnetic orders. r²SCAN0 then relaxes it again on a coarser k-mesh, and its energy is corrected to the usual mesh by the change that r²SCAN shows between the two. In HSE06, where we tested it, that leaves an error of about 2 meV per atom in an insulator, and up to 20 in a metal. Where both functionals give a crystal no moments and a gap of over 0.15 eV, and r²SCAN shows that the coarser mesh displaces its structure, that is corrected in the same way.", "caveats": ["Spin–orbit coupling, which is left out, may narrow this gap. In our tests on 207 iodides, pooled over methods from PBE and r²SCAN to hybrids and G₀W₀, it took 0.2 eV off the gap in the median, and up to 0.5."]}, "values": {"volume_Å3_per_atom": 46.29, "density_g_per_cm3": 4.6, "formation_energy_eV_per_atom": -0.966, "band_gap_eV": 2.64, "least_direct_gap_eV": 2.95, "magnetic_order": "none"}, "structure": {"cell": {"a": 11.856}, "sites": [["Cs", "8c", 0.25, 0.25, 0.25], ["Te", "4a", 0, 0, 0], ["I", "24e", 0.2471, 0, 0]], "relaxed_in": "r²SCAN0", "starting_structure": "a calculated one from the Materials Project", "before_relaxation": {"space_group": "Fm-3m", "cell": {"a": 11.865}, "sites": [["Cs", "8c", 0.25, 0.25, 0.25], ["Te", "4a", 0, 0, 0], ["I", "24e", 0.2493, 0, 0]]}}, "measured": ["Measured at an unlisted temperature: a = 11.700 Å (Manojlovic, Bulletin of the Institute of Nuclear Sciences Boris Kidrich 6, 149, 1956; COD 1534979). The relaxed volume is 4.0% larger. Only the cell is compared, since that entry's coordinates are uncertain."], "notes_on_the_results": {"notes": ["Relaxed Cs₂TeI₆: space group Fm-3m, 9 atoms in the primitive cell, 46.29 Å³ per atom, 4.60 g/cm³", "Neighbours: Cs has 12 I at 4.19 Å [CsI₁₂ cuboctahedron]. Te has 6 I at 2.93 Å [TeI₆ octahedron]. I has 1 Te at 2.93 Å and 4 Cs at 4.19 Å.", "Formation energy: −0.966 eV per atom, from bcc Cs (space group Im-3m), trigonal Te (space group P3_121) and solid I₂ (space group Cmce).", "Magnetism: no moments.", "r²SCAN had relaxed the crystal to 46.86 Å³ per atom.", "Band gap (r²SCAN0): 2.64 eV, indirect, from W to L. The least direct gap is 2.95 eV, at L. Spin–orbit coupling, which is left out, may narrow this gap. In our tests on 207 iodides, pooled over methods from PBE and r²SCAN to hybrids and G₀W₀, it took 0.2 eV off the gap in the median, and up to 0.5. On this structure r²SCAN's gap is 1.66 eV, and its least direct gap is 1.95 eV."]}, "run_times": {"this_calculation": ["r²SCAN single point, 3 runs (9 atoms): from 5 s (16 k-points) to 9 s (3×3×3 k-mesh, spin-polarised) on 4 vCPUs (Intel Xeon), summing to 21 s.", "r²SCAN relaxation, 2 runs (9 atoms): 25 s (5×5×5 k-mesh, 2 steps) and 27 s (3×3×3 k-mesh, 6 steps) on 4 vCPUs (Intel Xeon).", "r²SCAN0 relaxation (9 atoms, 16 k-points, 4 steps): 2.2 min on 16 vCPUs (Intel Xeon).", "r²SCAN single point with band energies, 3 runs (9 atoms, 3×3×3 k-mesh): from 10 s (bands at 22 k-points) to 13 s (bands at 23 k-points) on 4 vCPUs (Intel Xeon), summing to 33 s.", "r²SCAN0 single point with band energies (9 atoms, 3×3×3 k-mesh, bands at 2 k-points): 20 s on 16 vCPUs (AMD EPYC).", "Together these used 48 vCPU-minutes."]}}